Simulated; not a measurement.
{"formula": "FeAuBrCl3", "space_group": "P1", "property": "relaxed structure and formation energy", "method": {"name": "r²SCAN+U+rVV10 (U = 2.5 eV on Fe)", "program": "our DFT code", "known_error": "On oxides and halides with a U in our tests, it missed measured formation enthalpies by 0.03 eV per atom and volumes by 2% on average. Its competing phases and elements may have used any of our builds. Put on one zero, their energies agreed within 0.13 meV per atom in nine of ten, but about one magnetic run in fifty ended in another state."}, "notes": ["DFT took every step of the relaxation. No distortion of lower symmetry was looked for, except any that an order of spins or orbitals brings, so the crystal may be unstable against one.", "The values with spin–orbit coupling rest on a further run, with no atom moved and the spins started along c. All the others leave it out. In our tests on six compounds, our DFT code and VASP differed by 0.01 eV per atom on average in the coupling's effect on the formation energy.", "The hull is built from a list of measured and predicted phases of these elements, in the same method. Most of those were relaxed by a learned potential and then loosely by DFT, which in a few left the potential's cell as it was.", "The energies of the metals with a U, and of O₂, F₂ and Cl₂, each have a shift that is fitted to measured formation enthalpies.", "A label such as Cl1 counts that element's sites, in the structure's order.", "Our list of phases has no other structure of this formula, so none was compared.", "Its gap is called direct or indirect in the zone of the magnetic cell, which is twice as large as the crystal's primitive cell and folds its bands.", "In our tests on five chlorides and bromides, the gap in r²SCAN with a U was up to 1.5 eV too narrow.", "With spin–orbit coupling a gap in r²SCAN+U+rVV10 is usually too narrow, so it needn't be nearer the real one than the gap without.", "r²SCAN+U+rVV10 can choose the wrong magnetic order, or give one to a crystal that really has none."], "caution": "Some of these results are doubtful; see the notes after them.", "values": {"formation_energy_eV_per_atom": -0.621, "energy_above_hull_meV_per_atom": 120, "band_gap_eV": 1.65, "gap_is_direct": false, "least_direct_gap_eV": 1.76, "density_g_per_cm3": 4.59, "volume_Å3_per_atom": 26.48, "magnetic_order": "antiferromagnetic", "kind_of_order_is_decided_in_this_method": true, "net_moment_μB_per_formula_unit": 0.0, "formation_energy_with_spin_orbit_eV_per_atom": -0.61, "band_gap_with_spin_orbit_eV": 1.52, "dimensions_of_bonding": 1, "is_polar": true, "nearest_neighbours_Å": {"Fe–Cl": 2.19, "Au–Cl": 2.32, "Au–Br": 2.41}, "neighbours": {"Fe": "3 Cl (2 at 2.19 and 1 at 2.32 Å), 1 Br at 2.43 Å and 1 Au at 2.78 Å [FeCl₃Br, with angles of 97 to 129°]", "Au": "3 Cl (1 at 2.32, 1 at 3.01 and 1 at 3.16 Å), 1 Br at 2.41 Å and 1 Fe at 2.78 Å [AuCl₃Br, with angles of 75 to 164°; 1 more Cl at 3.49 Å]", "Br": "1 Au at 2.41 Å and 1 Fe at 2.43 Å (Au–Br–Fe 70°)", "Cl1": "1 Fe at 2.32 Å and 1 Au at 2.32 Å (Fe–Cl–Au 129°)", "Cl2": "1 Fe at 2.19 Å and 1 Au at 3.01 Å (Fe–Cl–Au 98°)", "Cl3": "1 Fe at 2.19 Å and 1 Au at 3.16 Å (Fe–Cl–Au 117°)"}, "lowest_mixture_of_other_formulas": [{"formula": "FeCl3", "space_group": "R-3", "share_of_atoms": 0.667, "formation_energy_eV_per_atom": -1.054, "structure_is_from": "the Materials Project"}, {"formula": "AuBr3", "space_group": "P2_1/c", "share_of_atoms": 0.222, "formation_energy_eV_per_atom": -0.172, "structure_is_from": "the Materials Project"}, {"formula": "Au", "share_of_atoms": 0.111}], "energy_above_that_mixture_meV_per_atom": 120, "lower_form_from_a_second_start": {"space_group": "P1", "cell": {"a": 5.381, "b": 5.705, "c": 6.539, "alpha": 113.49, "beta": 110.98, "gamma": 95.12}, "sites": [["Fe", "1a", 0, 0, 0], ["Au", "1a", 0.1413, 0.659, 0.299], ["Br", "1a", 0.4272, 0.3546, 0.2855], ["Cl", "1a", 0.1158, 0.6689, 0.7773], ["Cl", "1a", 0.6782, 0.1148, 0.7755], ["Cl", "1a", 0.8498, 0.9297, 0.263]]}}, "structure": {"cell": {"a": 5.8, "b": 5.695, "c": 6.223, "alpha": 115.42, "beta": 116.27, "gamma": 92.98}, "sites": [["Fe", "1a", 0, 0, 0], ["Au", "1a", 0.2459, 0.5225, 0.4614], ["Br", "1a", 0.4111, 0.3165, 0.1514], ["Cl", "1a", 0.0638, 0.6003, 0.743], ["Cl", "1a", 0.6465, 0.0575, 0.715], ["Cl", "1a", 0.9022, 0.8662, 0.2387]], "relaxed_in": "r²SCAN+U+rVV10 (U = 2.5 eV on Fe)", "before_relaxation": {"source": "a calculated one from the Open Quantum Materials Database", "space_group": "P1", "cell": {"a": 5.727, "b": 5.735, "c": 6.601, "alpha": 113.64, "beta": 115.16, "gamma": 91.52}, "sites": [["Fe", "1a", 0, 0, 0], ["Au", "1a", 0.2533, 0.7323, 0.488], ["Br", "1a", 0.3926, 0.3398, 0.2421], ["Cl", "1a", 0.0959, 0.6521, 0.7706], ["Cl", "1a", 0.671, 0.1248, 0.7677], ["Cl", "1a", 0.8877, 0.9112, 0.2498]]}}, "notes_on_the_results": {"notes": ["The crystal's relaxation moved far from the starting structure.", "Through its 1 Br and 3 Cl, Fe shares corners with 4 Au. Through its 1 Br and 3 Cl, Au shares corners with 4 Fe.", "The strongest bonds, judged by their lengths, form chains, and the shortest contact between those is Au–Cl at 3.01 Å.", "Started from a learned potential's guess instead, DFT relaxes the crystal into another form, with space group P1 and 27.57 Å³ per atom, which is 6 meV per atom lower, and which the energy above the hull doesn't count. That form is antiferromagnetic, with moments of up to 3.83 μB within atomic spheres.", "Neighbours in that form: Fe has 3 Cl (1 at 2.17, 1 at 2.18 and 1 at 2.29 Å) and 1 Br at 2.44 Å [FeCl₃Br tetrahedron, angles 102 to 115°]. Au has 3 Cl (1 at 2.31, 1 at 3.16 and 1 at 3.25 Å), 1 Br at 2.42 Å and 1 Fe at 3.23 Å [AuCl₃Br, with angles of 72 to 173°; 2 more Cl at 3.39 to 3.41 Å]. Br has 1 Au at 2.42 Å and 1 Fe at 2.44 Å (Au–Br–Fe 87°). Cl1 has 1 Fe at 2.18 Å and 1 Au at 3.16 Å (Fe–Cl–Au 117°). Cl2 has 1 Fe at 2.17 Å and 1 Au at 3.25 Å (Fe–Cl–Au 120°). Cl3 has 1 Fe at 2.29 Å and 1 Au at 2.31 Å (Fe–Cl–Au 89°).", "In that form the strongest bonds, judged by their lengths, form chains, and the shortest contact between those is Au–Cl at 3.16 Å.", "The other values and the later notes are of the crystal, and not of that form.", "The formation energy is relative to Fe's fitted energy, fcc Au, solid Br₂ and Cl₂'s fitted energy.", "Occupations of the d shells' natural orbitals, out of 1 for each spin, with U = 2.5 eV on Fe: Fe, majority 1.00 × 4, 0.99 and minority 0.31, 0.25, 0.21, 0.14, 0.12."]}, "run_times": {"relaxation_and_ground_state": ["The learned potential PET-OMat, first guess at the structure, which DFT may not use (6 atoms): 11 s on 4 vCPUs (AMD EPYC).", "Our DFT code, r²SCAN+U+rVV10 single point, 30 runs: from 9 s (6 atoms, 48 k-points, light settings) to 35 s (12 atoms, 24 k-points, spin-polarised, light settings) on 4 vCPUs (Intel Xeon), summing to 12 min.", "Our DFT code, r²SCAN+U+rVV10 single point, 7 runs (spin-polarised, light settings): from 9 s (6 atoms, 144 k-points) to 22 s (12 atoms, 72 k-points) on 16 vCPUs (Intel Xeon), summing to 1.7 min.", "Our DFT code, r²SCAN+U+rVV10 relaxation, 10 runs (spin-polarised): from 11 s (6 atoms, 64 k-points, 2 steps) to 61 s (12 atoms, 140 k-points, 7 steps) on 16 vCPUs (Intel Xeon), summing to 5.0 min.", "Our DFT code, r²SCAN+U+rVV10 single point with band energies, 4 runs (12 atoms, spin-polarised): from 10 s (24 k-points, bands at 15 k-points) to 69 s (140 k-points, bands at 111 k-points) on 16 vCPUs (Intel Xeon), summing to 2.2 min.", "Our DFT code, r²SCAN+U+rVV10+SOC single point with band energies, 2 runs (12 atoms, 24 k-points): 27 s (with a search for the band edges over many further k-points) and 30 s (bands at 15 k-points) on 16 vCPUs (Intel Xeon).", "Together these used 3.4 vCPU-hours."]}}